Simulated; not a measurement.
{"title": "On β-ZrF₄(-111), one Zr atom takes 4 Cl in exchange for the surface's halide", "sort": "ligand exchange", "process": "A model of a step in thermal atomic layer etching. Materials and reagents are varied systematically, so this pair needn't be a known or workable etch.", "surface": "β-ZrF₄(-111). The reacting atom is one of the top Zr atoms, chosen for its low coordination. It starts with 6 F as neighbours, of which 1 F is terminal.", "notation": "Each energy is that of its equation's right side less the left, so it's negative where energy is released. What isn't in square brackets is a gas.", "series": [{"series": "On fluorides and fluorinated surfaces, a metal atom takes 4 Cl in exchange for the surface's halide", "what_changes": "the surface", "here": "β-ZrF₄(-111)"}, {"series": "On surfaces of ZrF₄, a metal atom takes 4 Cl in exchange for the surface's halide", "what_changes": "the face or the site", "here": "β-ZrF₄(-111)"}, {"series": "On β-ZrF₄(-111), one Zr atom takes 4 of an anionic ligand in exchange for the surface's halide", "what_changes": "the ligand", "here": "Cl"}, {"series": "On β-ZrF₄(-111), one Zr atom takes one Cl after another", "what_changes": "their number", "here": 4}, {"series": "On fluorides and fluorinated surfaces, a metal atom takes as many Cl as its valence", "what_changes": "the surface", "here": "β-ZrF₄(-111)"}], "method": {"slab": "The slab was cut from the crystal, at r²SCAN+rVV10's lattice, as a stoichiometric and nonpolar one whose ending the learned potential PET-MAD chose. Both its sides were relaxed in r²SCAN+rVV10 before its lowest atoms were held. For this record DFT relaxed all but the 40 held atoms of the slab's 135 (Zr₂₇F₁₀₈), in a periodic cell of 12.59 by 15.35 Å at 112° (1.80 nm²) that is 30 Å high.", "dft": "Plane-wave PAW DFT in our DFT code, with a cutoff of 570 eV (around which the plane waves fade out), the Γ point alone, Gaussian smearing of 0.02 eV and a dipole correction. Each gas is one molecule in a box, at the same cutoff. Structures were converged on r²SCAN+rVV10's own forces, to 0.03 eV/Å unless a doubt says otherwise, by our optimiser, in which a learned potential only chooses the next point. Each energy is then a single point with a search for lower electronic states, magnetic ones included. The values in HSE06-D3(BJ), rev-vdW-DF2, RPBE and ωB97M-V are such single points on r²SCAN+rVV10's structures, and not those methods' own minima or saddles. RPBE has no dispersion term, so can put a state that dispersion binds, as it does a large adsorbed molecule, far too high.", "search": "Each changed surface was searched with the potential PET-MAD-S 1.6, learned from r²SCAN without spin, with D3(BJ) added, in 432 to 480 relaxations from random starts, short hot dynamics, ligands placed anew and hops of anions. Only forms in which every ligand is whole and bonded to the reacting atom, and no other metal atom has moved by over 1.6 Å, were counted. Those counts include a deeper search, from new starts and with more moves of anions, for the surface with 3 Cl on its Zr atom and 3 F fewer, the surface with 4 Cl on its Zr atom and 4 F fewer and the surface without its Zr atom and 4 F. The vacancy was also searched without the limit on moves, which gained 0.1 eV at most. Molecules' shapes and spins were searched with the learned potential OrbMol-v2. DFT relaxed the lowest one or few of each, and its own lowest is given. A lower form may exist.", "crystal": "The bulk crystal is ZrF₄ in the space group C2/c, relaxed in r²SCAN+rVV10, with a 3×3×4 mesh of k-points."}, "known_errors": ["This sort missed our check against the temperatures at which chlorosilanes and TiCl₄ begin to etch fluoride powders, which tests only an order. Over 17 cases, the energy of an atom's whole removal from one flat face in r²SCAN+rVV10 put 28 of 38 like pairs (74%) in the measured order, where the mark was 75% and chance gives 50%. Those cases rest on seven slabs, and no other ligand or sort of surface was tested.", "A search with twice the effort and another seed led DFT to a form of one of the changed surfaces over 0.1 eV lower in 11 of 46 repeated cases (by up to 1.33 eV). Those repeats were made without any deeper search. On halides, slabs with 1.5 to 2.1 times the atoms changed 12 cases' energies by 0.076 eV on average (2.1% of their mean size), and by at most 0.22. VASP, on the same structures and where it found the same total moments, changed 26 cases' energies by 0.035 eV on average (1.3% of their mean size), and by at most 0.18. A finer k-mesh changed 24 cases' energies by 0.007 eV on average (0.2% of their mean size), and by at most 0.08.", "With two or more ligands on the atom, one search alone can miss a far lower form. ", "Molecules and crystals passed our check of the changes between like cases, against measured or tabulated enthalpies, which include the vibrations that these energies lack. r²SCAN+rVV10's mean errors, with their shares of the enthalpies' mean size, were 0.17 eV (5%) for 19 sublimations of halides, 0.10 eV (9%) for 13 gaseous dimers and adducts, 0.31 eV (33%) for 9 gas reactions that each exchange two to four F for Cl (half of it from InF₃ alone) and 0.33 eV (35%) for 4 reactions that form gaseous acetylacetonates. In the first two groups its values mostly lie above the enthalpies. On r²SCAN+rVV10's structures the four shares were 4, 8, 50 and 52% in HSE06-D3(BJ); 11, 10, 39 and 46% in rev-vdW-DF2; 43, 42, 41 and 53% in RPBE; 4, 5, 35 and 24% in ωB97M-V.", "Energies are electronic ones, extrapolated to no smearing, with no zero-point, thermal or entropy terms and no spin–orbit coupling. They hold for this slab and coverage, and the slab's size wasn't varied for this case.", "These are differences between minima. No barrier was calculated, nor any decomposition of the ligands, and each gas is the one written molecule, though some would condense or form larger ones."], "values": [{"quantity": "energy to take up the last ligand from its acid", "definition": "[the surface with 3 Cl on its Zr atom and 3 F fewer] + HCl → [the surface with 4 Cl on its Zr atom and 4 F fewer] + HF", "eV": {"r²SCAN+rVV10": 0.75, "HSE06-D3(BJ)": 0.71, "rev-vdW-DF2": 0.82, "RPBE": 1.26, "ωB97M-V": 0.71}, "agreement": "The 4 methods with dispersion agree on the sign, and span 0.11 eV, or 15% of r²SCAN+rVV10's value. RPBE, without dispersion, has the same sign as r²SCAN+rVV10."}, {"quantity": "energy for the atom to leave with its ligands", "definition": "[the surface with 4 Cl on its Zr atom and 4 F fewer] → [the surface without its Zr atom and 4 F] + ZrCl₄", "eV": {"r²SCAN+rVV10": 1.53, "HSE06-D3(BJ)": 1.35, "rev-vdW-DF2": 0.81, "RPBE": -1.48, "ωB97M-V": 1.61}, "agreement": "The 4 methods with dispersion agree on the sign, and span 0.80 eV, or 52% of r²SCAN+rVV10's value. RPBE, without dispersion, has the opposite sign to r²SCAN+rVV10."}, {"quantity": "energy for the atom to leave as its plain halide", "definition": "[the starting surface] → [the surface without its Zr atom and 4 F] + ZrF₄", "eV": {"r²SCAN+rVV10": 2.75, "HSE06-D3(BJ)": 2.41, "rev-vdW-DF2": 2.02, "RPBE": 0.52, "ωB97M-V": 2.74}, "agreement": "The 4 methods with dispersion agree on the sign, and span 0.73 eV, or 27% of r²SCAN+rVV10's value. RPBE, without dispersion, has the same sign as r²SCAN+rVV10."}, {"quantity": "energy of the whole removal from this site", "definition": "[the starting surface] + 4 HCl → [the surface without its Zr atom and 4 F] + ZrCl₄ + 4 HF", "eV": {"r²SCAN+rVV10": 3.53, "HSE06-D3(BJ)": 2.97, "rev-vdW-DF2": 2.91, "RPBE": 1.49, "ωB97M-V": 3.62}, "agreement": "The 4 methods with dispersion agree on the sign, and span 0.71 eV, or 20% of r²SCAN+rVV10's value. RPBE, without dispersion, has the same sign as r²SCAN+rVV10."}, {"quantity": "energy of the whole removal from the bulk crystal", "definition": "[one Zr atom's share of the bulk crystal] + 4 HCl → ZrCl₄ + 4 HF", "eV": {"r²SCAN+rVV10": 3.38, "HSE06-D3(BJ)": 2.84, "rev-vdW-DF2": 2.78, "RPBE": 1.34, "ωB97M-V": 3.5}, "agreement": "The 4 methods with dispersion agree on the sign, and span 0.72 eV, or 21% of r²SCAN+rVV10's value. RPBE, without dispersion, has the same sign as r²SCAN+rVV10."}, {"quantity": "energy to take up the last ligand from another reagent", "definition": "[the surface with 3 Cl on its Zr atom and 3 F fewer] + SiCl₄ → [the surface with 4 Cl on its Zr atom and 4 F fewer] + SiFCl₃", "eV": {"r²SCAN+rVV10": 0.21, "HSE06-D3(BJ)": 0.28, "rev-vdW-DF2": 0.34, "RPBE": 0.8, "ωB97M-V": 0.19}, "agreement": "The 4 methods with dispersion agree on the sign, and span 0.15 eV, or 71% of r²SCAN+rVV10's value. RPBE, without dispersion, has the same sign as r²SCAN+rVV10."}, {"quantity": "energy of the whole removal from this site by that reagent", "definition": "[the starting surface] + 4 SiCl₄ → [the surface without its Zr atom and 4 F] + ZrCl₄ + 4 SiFCl₃", "eV": {"r²SCAN+rVV10": 1.36, "HSE06-D3(BJ)": 1.24, "rev-vdW-DF2": 0.99, "RPBE": -0.36, "ωB97M-V": 1.53}, "agreement": "The 4 methods with dispersion agree on the sign, and span 0.54 eV, or 40% of r²SCAN+rVV10's value. RPBE, without dispersion, has the opposite sign to r²SCAN+rVV10."}], "notes": ["In the search for the surface with 3 Cl on its Zr atom and 3 F fewer, the learned potential met a form 0.15 eV below its own lowest, in which a ligand was no longer bonded to the reacting atom, and which DFT didn't calculate. That form was passed over, so the state may be metastable.", "In the search for the surface with 4 Cl on its Zr atom and 4 F fewer, the learned potential met a form 0.39 eV below its own lowest, in which a ligand was no longer bonded to the reacting atom, and which DFT didn't calculate. That form was passed over, so the state may be metastable."], "states": {"about": "All of these are r²SCAN+rVV10's, unless a key names another method. An atom's number is its place in the cell, and a bonded neighbour is any atom within about 1.3 times the sum of the covalent radii. A slab's gap and edges are those of the whole thin slab at its k-points, surface states and underside included, so they aren't the material's own. Where a molecule has no bound empty level, its LUMO is a state of its box. The dipole is the whole cell's, and is positive where its positive end is on top. Numbers differ from state to state. Positions are those of the reacting atom, its ligands and their bonded neighbours, or of the atoms around a vacancy, with the vacuum along +z.", "each": [{"state": "the starting surface", "formula": "Zr₂₇F₁₀₈", "bonded_neighbours_Å": {"Zr17": "F112 1.88, F49 1.99, F70 2.06, F61 2.09, F73 2.10, F77 2.11"}, "bonds_that_tie_it_to_the_surface_Å": {"Zr17": [1.99, 2.06, 2.09, 2.1, 2.11]}, "bader_charges_e": {"Zr17": 2.89}, "gap_eV": {"r²SCAN+rVV10": 5.53, "HSE06-D3(BJ)": 7.02}, "band_edges_from_the_vacuum_eV": {"r²SCAN+rVV10": {"highest_filled": -10.1, "lowest_empty": -4.57}, "HSE06-D3(BJ)": {"highest_filled": -11.23, "lowest_empty": -4.21}}, "dipole_e_Å": 0.5, "positions_Å": "Zr17 1.14 2.70 14.74; F49 -0.49 1.56 14.67; F61 -0.09 4.36 14.44; F70 2.49 1.14 14.52; F73 2.74 4.02 14.41; F77 0.91 2.79 12.64; F112 1.22 2.90 16.60"}, {"state": "the surface with 3 Cl on its Zr atom and 3 F fewer", "formula": "Zr₂₇Cl₃F₁₀₅", "other_starts_relaxed_by_dft_lie_higher_by_eV": [0.1, 0.17, 0.38], "bonded_neighbours_Å": {"Zr17": "F68 2.07, F109 2.08, F59 2.09, Cl135 2.33, Cl133 2.44, Cl134 2.52"}, "bonds_that_tie_it_to_the_surface_Å": {"Zr17": [2.07, 2.08, 2.09]}, "ligands'_bonds_to_metal_atoms_Å": ["Cl: Cl133–Zr5 2.81, Cl133–Zr17 2.44", "Cl: Cl134–Zr11 2.68, Cl134–Zr17 2.52", "Cl: Cl135–Zr17 2.33"], "rise_from_its_starting_place_Å": 0.22, "bader_charges_e": {"Zr17": 2.66, "Cl133": -0.62, "Cl134": -0.64, "Cl135": -0.56, "sum over the ligands": -1.82}, "gap_eV": {"r²SCAN+rVV10": 4.33, "HSE06-D3(BJ)": 5.35}, "dipole_e_Å": 0.43}, {"state": "the surface with 4 Cl on its Zr atom and 4 F fewer", "formula": "Zr₂₇Cl₄F₁₀₄", "other_starts_relaxed_by_dft_lie_higher_by_eV": [0.03, 0.16, 0.21], "bonded_neighbours_Å": {"Zr17": "F49 2.05, F76 2.08, F69 2.10, Cl133 2.32, Cl132 2.64, Cl135 2.65, Cl134 2.76"}, "bonds_that_tie_it_to_the_surface_Å": {"Zr17": [2.05, 2.08, 2.1]}, "ligands'_bonds_to_metal_atoms_Å": ["Cl: Cl132–Zr11 2.60, Cl132–Zr17 2.64", "Cl: Cl133–Zr17 2.32", "Cl: Cl134–Zr17 2.76, Cl134–Zr20 2.57", "Cl: Cl135–Zr10 2.57, Cl135–Zr17 2.65"], "rise_from_its_starting_place_Å": 0.24, "bader_charges_e": {"Zr17": 2.66, "Cl132": -0.64, "Cl133": -0.55, "Cl134": -0.62, "Cl135": -0.64, "sum over the ligands": -2.45}, "gap_eV": {"r²SCAN+rVV10": 3.89, "HSE06-D3(BJ)": 4.95}, "band_edges_from_the_vacuum_eV": {"r²SCAN+rVV10": {"highest_filled": -8.56, "lowest_empty": -4.66}, "HSE06-D3(BJ)": {"highest_filled": -9.27, "lowest_empty": -4.32}}, "dipole_e_Å": 0.42, "positions_Å": "Zr10 4.13 5.84 14.10; Zr11 -1.84 5.17 13.36; Zr17 0.99 1.99 14.97; Zr20 0.55 -1.51 12.50; F49 -0.99 1.49 14.79; F69 2.81 0.99 14.66; F76 0.76 2.43 12.96; Cl132 -0.09 4.40 15.12; Cl133 1.03 1.91 17.29; Cl134 0.78 -0.76 14.94; Cl135 3.04 3.67 14.94"}, {"state": "HCl", "formula": "HCl", "bonded_neighbours_Å": {"H1": "Cl2 1.28"}, "bader_charges_e": {"H1": 0.29, "Cl2": -0.29}}, {"state": "HF", "formula": "HF", "bonded_neighbours_Å": {"H1": "F2 0.92"}, "bader_charges_e": {"H1": 0.72, "F2": -0.72}}, {"state": "the surface without its Zr atom and 4 F", "formula": "Zr₂₆F₁₀₄", "other_starts_relaxed_by_dft_lie_higher_by_eV": [0.15, 0.15, 0.18, 0.33], "bonded_neighbours_Å": {"F58": "Zr11 1.89", "F73": "Zr9 2.07, Zr12 2.27", "F67": "Zr14 1.88", "F107": "Zr10 1.88", "Zr11": "F58 1.89, F71 2.02, F105 2.02, F70 2.05, F44 2.08, F59 2.09", "Zr10": "F107 1.88, F55 2.07, F75 2.08, F56 2.09, F57 2.11, F52 2.13, F110 2.28", "Zr5": "F113 1.87, F95 1.99, F102 2.05, F40 2.07, F38 2.07, F94 2.14", "Zr12": "8 F at 2.07 to 2.27"}, "gap_eV": {"r²SCAN+rVV10": 5.57, "HSE06-D3(BJ)": 7.06}, "dipole_e_Å": 0.59, "positions_Å": "Zr5 -2.68 0.66 13.76; Zr10 4.08 5.87 13.94; Zr11 -1.80 5.21 13.11; Zr12 3.36 3.15 10.77; F58 -1.34 3.99 14.48; F67 3.82 1.12 14.95; F73 1.38 3.25 11.87; F107 3.25 5.22 15.50"}, {"state": "ZrCl₄", "formula": "ZrCl₄", "bonded_neighbours_Å": {"Zr1": "Cl5 2.32, Cl2 2.32, Cl4 2.32, Cl3 2.32"}, "bader_charges_e": {"Zr1": 2.35, "Cl2": -0.59, "Cl3": -0.59, "Cl4": -0.59, "Cl5": -0.59}, "homo_lumo_gap_eV": {"r²SCAN+rVV10": 5.3, "HSE06-D3(BJ)": 6.2}, "positions_Å": "Zr1 7.98 7.99 7.93; Cl2 9.73 6.72 7.08; Cl3 6.27 6.58 8.64; Cl4 8.74 9.26 9.72; Cl5 7.17 9.41 6.27"}, {"state": "ZrF₄", "formula": "ZrF₄", "bonded_neighbours_Å": {"Zr1": "F5 1.90, F3 1.90, F2 1.90, F4 1.90"}, "bader_charges_e": {"Zr1": 2.75, "F5": -0.69}}, {"state": "SiCl₄", "formula": "SiCl₄", "bonded_neighbours_Å": {"Si1": "Cl3 2.02, Cl2 2.02, Cl5 2.02, Cl4 2.02"}, "bader_charges_e": {"Si1": 3.03, "Cl5": -0.76}}, {"state": "SiFCl₃", "formula": "SiCl₃F", "bonded_neighbours_Å": {"Si1": "F2 1.57, Cl3 2.01, Cl4 2.01, Cl5 2.01"}, "bader_charges_e": {"Si1": 3.14, "F2": -0.86, "Cl5": -0.76}}]}, "run_times": ["r²SCAN+rVV10 relaxation in our DFT code, with the learned potential PET-MAD choosing the steps, 19 runs (130 to 135 atoms): 48 to 183 s each on 16 vCPUs (AMD EPYC, Intel Xeon).", "r²SCAN+rVV10 single point in our DFT code, with a search for lower electronic states, 19 runs (130 to 135 atoms): 89 to 330 s each on 16 vCPUs (AMD EPYC, AMD EPYC 9755, Intel Xeon).", "search for low forms with the learned potential PET-MAD and D3(BJ), 11 runs (130 to 135 atoms): 1,232 to 4,416 s each on 16 vCPUs (AMD EPYC, Intel Xeon).", "search for low forms with the learned potential PET-MAD and D3(BJ) (135 atoms): 2,997 s on 32 vCPUs (AMD EPYC).", "rev-vdW-DF2 single point in our DFT code, with a search for lower electronic states, 5 runs (130 to 135 atoms): 48 to 224 s each on 16 vCPUs (AMD EPYC, Intel Xeon).", "RPBE single point in our DFT code, with a search for lower electronic states, 5 runs (130 to 135 atoms): 39 to 252 s each on 16 vCPUs (AMD EPYC, Intel Xeon).", "HSE06-D3(BJ) single point in our DFT code, with a search for lower electronic states, 3 runs (130 to 135 atoms): 20 to 23 s each on one H200.", "ωB97M-V single point in our DFT code, with a search for lower electronic states (135 atoms): 58 s on one H100.", "HSE06-D3(BJ) single point in our DFT code, with a search for lower electronic states, 2 runs (135 atoms): 492 to 1,178 s each on 16 vCPUs (AMD EPYC, AMD EPYC 9755).", "ωB97M-V single point in our DFT code, with a search for lower electronic states, 2 runs (135 atoms): 2,009 to 2,422 s each on 16 vCPUs (AMD EPYC).", "search for a molecule's low forms with the learned potential OrbMol-v2, 6 runs (2 to 5 atoms): 9 to 18 s each on 8 vCPUs (AMD EPYC, Intel Xeon).", "r²SCAN+rVV10 relaxation of a molecule in our DFT code, with the learned potential OrbMol-v2 choosing the steps, 6 runs (2 to 5 atoms): 12 to 17 s each on 16 vCPUs (AMD EPYC).", "r²SCAN+rVV10 single point of a molecule in our DFT code, with a search for lower electronic states, 6 runs (2 to 5 atoms): 31 to 44 s each on 8 vCPUs (AMD EPYC).", "rev-vdW-DF2 single point of a molecule in our DFT code, with a search for lower electronic states, 6 runs (2 to 5 atoms): 18 to 26 s each on 8 vCPUs (AMD EPYC).", "RPBE single point of a molecule in our DFT code, with a search for lower electronic states, 6 runs (2 to 5 atoms): 9 to 12 s each on 8 vCPUs (AMD EPYC).", "HSE06-D3(BJ) single point of a molecule in our DFT code, with a search for lower electronic states, 4 runs (2 to 5 atoms): 17 to 28 s each on 8 vCPUs (AMD EPYC).", "ωB97M-V single point of a molecule in our DFT code, with a search for lower electronic states, 4 runs (2 to 5 atoms): 60 to 99 s each on 8 vCPUs (AMD EPYC).", "ωB97M-V single point in our DFT code, with a search for lower electronic states, 2 runs (130 atoms): 57 to 63 s each on one H200.", "HSE06-D3(BJ) single point of a molecule in our DFT code, with a search for lower electronic states, 2 runs (5 atoms): 12 s each on one H200.", "ωB97M-V single point of a molecule in our DFT code, with a search for lower electronic states (5 atoms): 21 s on one H100.", "ωB97M-V single point of a molecule in our DFT code, with a search for lower electronic states (5 atoms): 14 s on one H200.", "r²SCAN+rVV10 single point of the bulk crystal in our DFT code, with a search for lower electronic states (30 atoms): 18 s on 16 vCPUs (AMD EPYC).", "rev-vdW-DF2 single point of the bulk crystal in our DFT code, with a search for lower electronic states (30 atoms): 11 s on 16 vCPUs (AMD EPYC).", "RPBE single point of the bulk crystal in our DFT code, with a search for lower electronic states (30 atoms): 10 s on 16 vCPUs (AMD EPYC).", "HSE06-D3(BJ) single point of the bulk crystal in our DFT code, with a search for lower electronic states (30 atoms): 23 s on one H200.", "ωB97M-V single point of the bulk crystal in our DFT code, with a search for lower electronic states (30 atoms): 36 s on one H200."]}